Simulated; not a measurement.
{"formula": "Sr3FeN3", "space_group": "Cmcm", "property": "electric field gradients and quadrupole couplings", "method": {"name": "r²SCAN", "program": "dft", "known_error": "In our tests on 74 crystals, none a known magnet or with a U, 83 quadrupole couplings lay typically 10% from the measured ones, but small ones can be far off, and in four salts with nearly degenerate d orbitals Fe's Mössbauer splittings were mostly 1.6 to 3 times too large."}, "notes": ["The gradients are for atoms at rest. Vzz is the tensor's principal value of largest size. A coupling is the size of eQVzz/h, for the isotope's tabulated quadrupole moment Q (Stone, IAEA, INDC(NDS)-0833, 2021). A site's number counts its element's sites in the structure's order.", "The gradients are those of the magnetic state, whose order, uneven filling of the orbitals or slight distortion can give a site a gradient or an asymmetry that the structure's symmetry forbids. Where it makes a site's atoms differ, the largest is given. An NQR line leaves out the hyperfine field of that order, which would split it.", "The remaining notes are on the crystal's structure and ground state.", "r²SCAN can choose the wrong magnetic order, or give one to a crystal that really has none."], "caution": "Some of these results are doubtful; see the notes after them.", "structure": {"cell": {"a": 8.924, "b": 10.508, "c": 5.365}, "sites": [["Sr", "4c", 0, 0.1089, 0.25], ["Sr", "8g", 0.2132, 0.3797, 0.25], ["Fe", "4c", 0, 0.6999, 0.25], ["N", "4c", 0, 0.8727, 0.25], ["N", "8g", 0.1887, 0.6365, 0.25]], "relaxed_in": "r²SCAN", "starting_structure": "a guess, made by putting other elements into a known structure and scaling its cell"}, "values": {"sites": {"Sr1": {"Vzz_1e21_V_per_m2": 7.84, "asymmetry": 0.87, "isotope": "87Sr", "quadrupole_coupling_size_MHz": 57.8, "highest_NQR_line_MHz": 9.02}, "Sr2": {"Vzz_1e21_V_per_m2": 10.1, "asymmetry": 0.25, "isotope": "87Sr", "quadrupole_coupling_size_MHz": 74.2, "highest_NQR_line_MHz": 12.3}, "Fe": {"Vzz_1e21_V_per_m2": -9.21, "asymmetry": 0.26}, "N1": {"Vzz_1e21_V_per_m2": 2.49, "asymmetry": 1.0, "isotope": "14N", "quadrupole_coupling_size_MHz": 1.23, "highest_NQR_line_MHz": 1.23}, "N2": {"Vzz_1e21_V_per_m2": 1.06, "asymmetry": 0.83, "Vzz_axis": "at 60° to its shortest bond (to Fe)", "isotope": "14N", "quadrupole_coupling_size_MHz": 0.525, "highest_NQR_line_MHz": 0.503}}}, "ground_state": {"method": "r²SCAN", "program": "dft", "energy_above_hull_meV_per_atom": 55, "magnetic_order": "antiferromagnetic"}, "notes_on_the_results": {"notes": ["By Löwdin's projections, N1's p orbital along the axis of Vzz holds 1.30 electrons, and the two across it 1.45 each on average; N2's p orbital along the axis of Vzz holds 1.37 electrons, and the two across it 1.43 each on average. These counts move charge from anions to cations, so they compare only between sites with like neighbours, and to about 0.03 electron. In our tests an imbalance of under 0.2 electron followed the gradient poorly.", "Where the asymmetry is near 1, Vzz's sign and axis say little.", "The remaining notes are on the crystal's structure and ground state.", "The crystal lies 55 meV per atom above another structure of this formula, one from the Materials Project in space group P6_3/m.", "Without a U, the gap in r²SCAN of a compound with moments on an open d shell can be several times too narrow."]}, "run_times": {"this_property": ["r²SCAN single point with electric field gradients (28 atoms, 96 k-points, spin-polarised): 35 s on 16 vCPUs (AMD EPYC).", "r²SCAN single point (28 atoms, 96 k-points, spin-polarised): 44 s on 16 vCPUs (AMD EPYC).", "Together these used 21 vCPU-minutes."]}}